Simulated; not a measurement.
{"what": "Modifying a surface, as before an etch: added Cl, on bare NiAl(110)", "coverage": "4 Cl atoms in the cell, which is 4.3 per nm², or 1/2 for each (1×1) cell of the unreconstructed face", "series": "The coverage changes, through 1, 4, 8, 12 and 16 in the cell.", "method": "Plane-wave PAW DFT in our DFT code, with a smooth cutoff centred on 570 eV, a Γ-centred 3×3 mesh, a dipole correction, and Gaussian smearing of 0.2 eV, extrapolated to zero. Slabs and gases were relaxed in r²SCAN+rVV10. RPBE and rev-vdW-DF2 are single points on the r²SCAN+rVV10 structures and lattice, and of those only rev-vdW-DF2 has dispersion. The cell keeps the untreated lattice, so a modified layer can be strained. Energies have no zero-point, thermal or spin–orbit terms, and none is a barrier. Each slab's energy had a search for lower electronic states, spin-polarised ones included. Each gas is the lowest of a few shapes, in each functional's own lowest spin, which needn't be the measured ground state.", "starting_surface": "Al₃₂Ni₃₂, over 92.4 Å². The slab was cut from the bulk crystal, with 4 atomic layers. The lowest 2 are held at the bulk's places.", "search": "Basin hopping with short anneals, on the learned potentials PET-MAD-XS and PET-MAD-S (1.6), which have no spin, tried 7,593 structures, with the added atoms on the surface, in its bonds and beneath it. The lowest structures at a lower coverage (repeated at other sites) and with other added elements were also tried here, first on a learned potential. The surface's own atoms could move, but none was added or lost. A structure didn't count if a molecule had come off, if two like added atoms had bonded, if one lay among the held atoms, or if it stood over 6 Å above the starting top. DFT calculated 16 of them and relaxed 15, with PET-MAD-S choosing the optimiser's steps. DFT ranked them without spin, apart from the few that had a search for lower states, and then tried 2 of the others again with spin. The lowest in this cell needn't be the real surface's form, nor one that it can reach.", "known_errors": "This kind's check against measurements passed for structures, and missed for energies and levels. In r²SCAN+rVV10, 25 bond lengths of adatoms on metals, Si and Ge were off by a mean 1.3% (0.03 Å), and the commonest site was right in all 30 layers, though for I on Ni(100) the lowest structure was a rebuilt one, and not the measured overlayer. It overbound H, O, Cl and I on metals by a mean 12% of the bond to the free atom (0.41 eV in 14 cases, against a mark of 8%), and by 28% in the four with a halogen. On those 14, rev-vdW-DF2 erred by 12% and RPBE by 5%. They take the lowest calculated coverage, which can be below the measured one. In r²SCAN+rVV10, eight changes of a work function, ionisation energy or electron affinity were off by a mean 38% (0.51 eV, against a mark of 25%), and 11 of 12 measured signs were right. The largest error was 87% (2.6 eV), for O on diamond, where the search found a rebuilt layer that the real surface needn't have. Against nine measured enthalpies of reactions among main-group gases, the bare electronic energies were off by a mean 2% (0.16 eV) in r²SCAN+rVV10, 8% in RPBE, 5% in rev-vdW-DF2 and 2% in HSE06. Against four of tungsten's fluorides, which also lack spin–orbit coupling, r²SCAN+rVV10 overbound by a mean 7% (0.9 eV). Removal energies haven't been checked against measurements, and aren't etch rates. They can jump by several eV between coverages, with how well the hole heals. Of about 1,600 whose remaining atoms another calculation also reached, a fifth were over 10% lower with the rest in its lowest known form. RPBE's removal energies can be far below the others'. In one test each on Si, TiN and HfO₂, relaxing the slabs in RPBE at its own volume raised them by 1, 5 and 19% (up to 0.65 eV), which closed under a fifth of that difference. A second search, twice as hard and from another seed, ended over 0.05 eV a cell above or below the first in 3 of 78 plain overlayers, and in 33 of 76 rebuilt layers. Those 33 differed by a median 3% of the mean reaction energy (0.04 eV), and four by over 10%. On the same structures and one k-point, VASP differed from our DFT code by a mean 0.7% in both 173 reaction energies (0.01 eV) and 100 removal energies (0.03 eV).", "lowest_structure_in_r²SCAN+rVV10": "The added atoms lie on the surface, and break none of its back bonds.", "reaction_energies_eV (negative is downhill)": [{"reaction": "1/2 Cl₂(g) → Cl(surface)", "mean_from_the_starting_surface": {"r²SCAN+rVV10": -2.14, "RPBE": -1.49, "rev-vdW-DF2": -1.92}, "methods_on_its_sign": "they agree", "mean_from_1_to_4_in_the_cell": {"r²SCAN+rVV10": -2.16, "RPBE": -1.51, "rev-vdW-DF2": -1.94}}, {"reaction": "Cl(g) → Cl(surface)", "mean_from_the_starting_surface": {"r²SCAN+rVV10": -3.45, "RPBE": -2.78, "rev-vdW-DF2": -3.33}, "methods_on_its_sign": "they agree"}, {"reaction": "HCl(g) → Cl(surface) + 1/2 H₂(g)", "mean_from_the_starting_surface": {"r²SCAN+rVV10": -1.18, "RPBE": -0.58, "rev-vdW-DF2": -1.06}, "methods_on_its_sign": "they agree"}], "taking_off_an_atom": {"about": "The energy to take one atom of the surface into the gas, alone or with ligands from within 5 Å. PET-MAD-S ranked up to 12 unlike atoms that have enough within that reach, mostly with only their own and the nearest others, and DFT relaxed what the easiest of those left behind. That had no further search, so each value is an upper bound on its reaction's energy in this cell. A lone atom was taken from a modified site. Bonds and moves are net changes, since a like atom can drop into the hole. Only these products were tried.", "from_this_surface": [{"leaves_as": "Ni(g)", "its_unpaired_electrons_in_r²SCAN+rVV10": 2, "energy_eV": {"r²SCAN+rVV10": 4.81, "RPBE": 4.22, "rev-vdW-DF2": 4.94}, "methods_on_the_sign": "they agree", "bonds_cut": {"Al–Ni": 6, "Ni–Cl": 1}, "atoms_tried": 5, "largest_move_of_the_rest_Å": 1.3}, {"leaves_as": "NiCl₂(g)", "its_unpaired_electrons_in_r²SCAN+rVV10": 2, "energy_eV": {"r²SCAN+rVV10": 4.13, "RPBE": 2.87, "rev-vdW-DF2": 4.26}, "methods_on_the_sign": "they agree", "bonds_cut": {"Al–Ni": 6, "Al–Cl": 2, "Ni–Cl": 1}, "net_bonds_gained_by_the_rest": {"Al–Cl": -1}, "its_ligands": "It had 1 of its 2 ligands, and took 1 from other atoms.", "atoms_tried": 7, "largest_move_of_the_rest_Å": 1.4}, {"leaves_as": "AlCl₃(g)", "its_unpaired_electrons_in_r²SCAN+rVV10": 0, "energy_eV": {"r²SCAN+rVV10": 2.56, "RPBE": 0.61, "rev-vdW-DF2": 2.07}, "methods_on_the_sign": "they agree", "bonds_cut": {"Al–Ni": 6, "Ni–Cl": 4, "Al–Cl": 2}, "net_bonds_gained_by_the_rest": {"Ni–Cl": 1, "Al–Cl": -1}, "its_ligands": "It had 1 of its 3 ligands, and took 2 from other atoms.", "atoms_tried": 5, "largest_move_of_the_rest_Å": 1.68}], "from_the_starting_surface": [{"leaves_as": "Ni(g)", "its_unpaired_electrons_in_r²SCAN+rVV10": 2, "energy_eV": {"r²SCAN+rVV10": 5.87, "RPBE": 5.21, "rev-vdW-DF2": 5.91}, "methods_on_the_sign": "they agree", "bonds_cut": {"Al–Ni": 6}, "atoms_tried": 1, "largest_move_of_the_rest_Å": 0.11}]}, "the_modified_layer": {"about": "All in r²SCAN+rVV10, as means over each group. For the surface's own atoms, two numbers are the values before and after the modification. Bonds are judged by distance. A back bond joins two of the starting surface's atoms, other than H and terminal groups, and counts as broken once it's 25% longer or another atom has gone into it. ICOHP (more negative for a stronger covalent bond, and not a bond energy) and the bond order ICOBI come from our DFT code's own, still provisional projection, and compare only between bonds of the same elements. Bader's charges are left out where their basins are in doubt. Löwdin's depend on the projection, and show only trends.", "added_atoms": [{"atoms": "2 Cl, bonded to 1 Al and 1 Ni", "height_over_those_Å": 1.97, "Bader_charge_e": -0.74, "Löwdin_charge_e": -0.23, "Cl–Ni": {"length_Å": 2.376, "ICOHP_eV": -1.11, "ICOBI": 0.18}, "Cl–Al": {"length_Å": 2.292, "ICOHP_eV": -4.76, "ICOBI": 0.57}}, {"atoms": "1 Cl, bonded to 2 Al and 1 Ni", "height_over_those_Å": 1.88, "Bader_charge_e": -0.77, "Löwdin_charge_e": -0.17, "Cl–Ni": {"length_Å": 2.339, "ICOHP_eV": -1.14, "ICOBI": 0.17}, "Cl–Al": {"length_Å": 2.474, "ICOHP_eV": -3.02, "ICOBI": 0.39}}, {"atoms": "1 Cl, bonded to 1 Al and 2 Ni", "height_over_those_Å": 1.85, "Bader_charge_e": -0.71, "Löwdin_charge_e": -0.2, "Cl–Ni": {"length_Å": 2.463, "range_Å": [2.37, 2.56], "ICOHP_eV": -0.87, "ICOBI": 0.14}, "Cl–Al": {"length_Å": 2.307, "ICOHP_eV": -4.66, "ICOBI": 0.55}}], "lowest_and_highest_added_atom_over_the_starting_top_Å": [1.71, 1.9], "mean_distance_to_the_nearest_like_added_atom_Å": {"Cl": 3.54}, "the_surface's_atoms": [{"atoms": "5 Al, bonded to 1 Cl of the added atoms", "rise_Å": -0.02, "Bader_charge_e": [1.51, 1.86], "change_of_Löwdin_charge_e": 0.17, "back_bonds_an_atom": {"before": 6.0, "kept": 6.0}, "kept_back_bonds": {"to": "Ni", "length_Å": [2.508, 2.495], "ICOHP_eV": [-1.42, -1.33], "ICOBI": [0.242, 0.214]}}, {"atoms": "5 Ni, bonded to 1 Cl of the added atoms", "rise_Å": 0.02, "Bader_charge_e": [-1.81, -1.48], "change_of_Löwdin_charge_e": 0.02, "back_bonds_an_atom": {"before": 6.0, "kept": 6.0}, "kept_back_bonds": {"to": "Al", "length_Å": [2.448, 2.466], "ICOHP_eV": [-1.56, -1.43], "ICOBI": [0.263, 0.234]}}], "broken_back_bonds_in_the_cell": 0}, "levels_eV": {"work_function_before_and_after": {"r²SCAN+rVV10": [4.87, 4.9], "RPBE": [4.62, 4.7], "rev-vdW-DF2": [4.89, 4.99]}, "its_change": {"r²SCAN+rVV10": 0.03, "RPBE": 0.08, "rev-vdW-DF2": 0.1}}, "other_structures": {"others_that_r²SCAN+rVV10_relaxed_to_within_0.01_to_0.2_eV_a_cell": 8, "some_with_other_sites_or_bonds (which needn't be the next lowest)": [{"r²SCAN+rVV10_energy_above_this_one_eV_a_cell": 0.02, "added_atoms": "2 Cl bonded to 1 Al and 2 Ni; 1 Cl bonded to 1 Al and 1 Ni; 1 Cl bonded to 2 Al and 1 Ni. Broken bonds of the surface's own: 0."}, {"r²SCAN+rVV10_energy_above_this_one_eV_a_cell": 0.11, "added_atoms": "2 Cl bonded to 1 Al and 1 Ni; 1 Cl bonded to 1 Al; 1 Cl bonded to 1 Al and 2 Ni. Broken bonds of the surface's own: 6. New ones: 3."}]}, "structure": {"about": "Relaxed in r²SCAN+rVV10, in Cartesian Å, and without its 32 deepest atoms.", "cell": [[11.43, 0.0, 0.0], [-5.715, 8.082, 0.0], [0.0, 0.0, 26.0]], "added": ["Cl 5.12 5.18 10.04", "Cl 0.59 1.00 10.00", "Cl 8.58 1.24 9.95", "Cl 1.54 4.65 9.85"], "others": ["Al 4.29 6.12 8.13", "Al 7.11 2.07 8.12", "Al 4.29 2.02 8.12", "Al -1.46 6.08 8.12", "Al 1.37 6.17 8.12", "Al 1.46 1.98 8.11", "Al -1.45 2.08 8.10", "Al -4.20 6.08 8.03", "Ni 5.74 4.05 8.03", "Ni 2.82 8.08 7.97", "Ni 2.77 3.99 7.94", "Ni -5.66 8.07 7.93", "Ni -0.04 4.05 7.92", "Ni 5.65 0.03 7.90", "Ni -2.84 4.08 7.88", "Ni -2.76 8.08 7.86", "Ni 2.84 6.10 6.12", "Ni 5.71 6.10 6.09", "Ni 0.03 2.04 6.08", "Al 4.29 4.09 6.07", "Ni 8.55 2.04 6.06", "Ni 2.86 2.07 6.04", "Al 10.00 0.04 6.04", "Ni 0.00 6.07 6.04", "Al 7.12 4.07 6.03", "Ni 5.69 2.06 6.03", "Al 7.14 0.04 6.02", "Al -1.43 4.05 6.01", "Al 1.44 0.02 6.01", "Al 1.42 4.08 6.00", "Al 4.30 0.03 5.97", "Ni -2.83 6.09 5.96"]}, "run_times": ["r²SCAN+rVV10 relaxation of the starting surface in our DFT code, with other functionals' single points (64 atoms): 1,199 s on 16 vCPUs (AMD EPYC).", "r²SCAN+rVV10 relaxations of a gas in our DFT code, with other functionals' single points, 7 runs (1 to 4 atoms): 29 to 1,291 s each on 8 vCPUs (AMD EPYC).", "relaxations with the treatment undone, on the learned potential PET-MAD-S (1.6): 23 s on 32 vCPUs (AMD EPYC 9755).", "r²SCAN+rVV10 relaxations of the surfaces that products leave behind, in our DFT code, with other functionals' single points, 2 runs (63 to 65 atoms): 813 to 5,230 s each on 32 vCPUs (Intel Xeon).", "basin hopping on the learned potentials PET-MAD-XS and PET-MAD-S (1.6), 2 runs (68 atoms): 463 to 515 s each on 16 vCPUs (AMD EPYC, Intel Xeon).", "r²SCAN+rVV10 relaxations of a coverage's candidates in our DFT code, with other functionals' single points, 2 runs (68 atoms): 2,868 to 6,062 s each on 32 vCPUs (Intel Xeon).", "relaxations with a learned potential, and not DFT, 2 runs (68 atoms): 1 to 2 s each on one shared H100."]}